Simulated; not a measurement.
{"formula": "Bi2CuScSe5", "space_group": "Cmc2_1", "property": "electric field gradients and quadrupole couplings", "method": {"name": "r²SCAN+rVV10", "program": "dft", "known_error": "In our tests on 74 crystals, 83 quadrupole couplings of various elements lay typically 10% from the measured ones, and within 25% four times in five, though small ones can be far off."}, "notes": ["The gradients are for atoms at rest. Vzz is the tensor's principal value of largest size. A coupling is the size of eQVzz/h, for the isotope's tabulated quadrupole moment Q (Stone, IAEA, INDC(NDS)-0833, 2021, and for Bi arXiv:2503.19488). A site's number counts its element's sites in the structure's order. The gradients are calculated with harder PAW data than usual, which can change the gradients at elements other than Bi by about a tenth.", "Spin–orbit coupling is left out, which can move the gradients at and beside Bi. In our tests it moved some heavy elements' by next to nothing, and Bi's in Bi₂Se₃ by over half.", "The remaining notes are on the crystal's structure and ground state.", "The ground state's band edges weren't searched for again with spin–orbit coupling, so its gap with that may be too wide. The ground state's two gaps alone don't show whether spin–orbit coupling has inverted the bands.", "r²SCAN+rVV10 puts Cu's and Ag's filled d levels too high, so such a compound's gap is typically 0.6 to 1.1 eV too narrow, and can close.", "With spin–orbit coupling a gap in r²SCAN+rVV10 is usually too narrow, unless the bands are inverted, so it needn't be nearer the real one than the gap without."], "caution": "Some of these results are doubtful; see the notes after them.", "values": {"sites": {"Bi1": {"Vzz_1e21_V_per_m2": -26.3, "asymmetry": 0.7, "Vzz_axis": "at 31° to its shortest bond (to Se)", "isotope": "209Bi", "quadrupole_coupling_size_MHz": 268, "highest_NQR_line_MHz": 42.9}, "Bi2": {"Vzz_1e21_V_per_m2": -22.0, "asymmetry": 0.6, "Vzz_axis": "at 39° to its shortest bond (to Se)", "isotope": "209Bi", "quadrupole_coupling_size_MHz": 225, "highest_NQR_line_MHz": 36.4}, "Cu": {"Vzz_1e21_V_per_m2": 1.01, "asymmetry": 0.91, "isotope": "63Cu", "quadrupole_coupling_size_MHz": 5.36, "highest_NQR_line_MHz": 3.03}, "Sc": {"Vzz_1e21_V_per_m2": 0.79, "asymmetry": 0.49, "isotope": "45Sc", "quadrupole_coupling_size_MHz": 4.2, "highest_NQR_line_MHz": 0.877}, "Se1": {"Vzz_1e21_V_per_m2": 23.3, "asymmetry": 0.23}, "Se2": {"Vzz_1e21_V_per_m2": 20.3, "asymmetry": 0.17}, "Se3": {"Vzz_1e21_V_per_m2": -4.9, "asymmetry": 0.95}, "Se4": {"Vzz_1e21_V_per_m2": -23.7, "asymmetry": 0.08}, "Se5": {"Vzz_1e21_V_per_m2": -22.7, "asymmetry": 0.01}}}, "structure": {"cell": {"a": 3.994, "b": 18.183, "c": 12.387}, "sites": [["Bi", "4a", 0, 0.0962, 0], ["Bi", "4a", 0, 0.1402, 0.4013], ["Cu", "4a", 0, 0.4231, 0.1891], ["Sc", "4a", 0, 0.1968, 0.7358], ["Se", "4a", 0, 0.0503, 0.7875], ["Se", "4a", 0, 0.2909, 0.3893], ["Se", "4a", 0, 0.3062, 0.0926], ["Se", "4a", 0, 0.3501, 0.7444], ["Se", "4a", 0, 0.4922, 0.0246]], "relaxed_in": "r²SCAN+rVV10", "starting_structure": "a calculated one from the Alexandria database"}, "ground_state": {"method": "r²SCAN+rVV10", "program": "dft", "energy_above_hull_meV_per_atom": 28, "magnetic_order": "none"}, "notes_on_the_results": {"notes": ["By Löwdin's projections, Bi1's p orbital along the axis of Vzz holds 0.85 electrons, and the two across it 0.76 each on average; Bi2's p orbital along the axis of Vzz holds 0.82 electrons, and the two across it 0.74 each on average. These counts move charge from anions to cations, so they compare only between sites with like neighbours, and to about 0.03 electron. In our tests an imbalance of under 0.2 electron followed the gradient poorly.", "Where the asymmetry is near 1, Vzz's sign and axis say little."]}, "run_times": {"this_property": ["r²SCAN+rVV10 single point with electric field gradients (18 atoms, 80 k-points, 800 eV cutoff): 80 s on 16 vCPUs (AMD EPYC).", "r²SCAN+rVV10 single point (18 atoms, 80 k-points): 35 s on 16 vCPUs (AMD EPYC).", "Together these used 31 vCPU-minutes."]}}